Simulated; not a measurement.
{"formula": "Sr2V(BO3)2", "space_group": "R-3m", "property": "orbital make-up of the electronic states", "method": {"name": "r²SCAN+U (U = 1 eV on V), with Löwdin's projections of the states", "program": "our DFT code", "known_error": "In our tests on eleven compounds of Cr to Ni, VASP's U, which acts on other orbitals than our DFT code's, gave the d states 1 to 9 points more of the valence edge, in one made the lowest empty state another band's, and moved the d states' centre up by up to 0.4 eV and the anion's p down by up to 0.6 in the five where those were compared, while another choice of orbitals often changes a share by 10 to 60% of itself."}, "notes": ["Our DFT code projects the states on free atoms' orbitals, made orthogonal by Löwdin's method, and our own script averages over energy, so counts and shares are approximate.", "A shell's centre is the mean energy of the middle 80% of its filled states, over all its element's atoms, and its marks are the means around their 10% and 90% points. Its count includes its share of the bonds, so a formally empty shell has one too.", "What a shell has below the lowest energy that is counted, as in the 2s bands of N, O and F, is left out, so its count can be short.", "Energies are from the valence-band top, and states are counted down to −12 eV. A shell may have gaps between its marks, so its centre is a mean and needn't be a level. Weight in a distant band can pull a mark far out, and the centre too.", "The U lowers the filled states of the shell that it acts on and raises the empty ones, so these figures depend on its size.", "The shares of the highest filled and the lowest empty state are means over any states that are degenerate with them. Those within 0.3 eV can differ, since a flatter band nearby can outweigh that state.", "The empty d shell of Sr is projected on for the shares, and not for the counts.", "The d shell of Sr is wide enough to take in part of the neighbours' states, so its weight in the filled states can be too high.", "The remaining notes are on the crystal's structure and ground state.", "In our tests on oxides, the gap in r²SCAN with a U missed measured ones by 0.5 eV on average, and was about as often too wide as too narrow.", "r²SCAN+U can choose the wrong magnetic order, or give one to a crystal that really has none."], "caution": "Some of these results are doubtful; see the notes after them.", "values": {"filled_shells": {"V 3d": {"electrons_per_atom": 3.5, "centre_eV": -1.08, "lower_mark_eV": -6.2, "upper_mark_eV": -0.1}, "B 2p": {"electrons_per_atom": 1.0, "centre_eV": -7.26, "lower_mark_eV": -8.0, "upper_mark_eV": -5.9}, "O 2p": {"electrons_per_atom": 5.1, "centre_eV": -5.53, "lower_mark_eV": -8.3, "upper_mark_eV": -3.7}}, "shares_within_0.3_eV_of_the_valence_band_top_percent": {"V 3d": 87, "O 2p": 11, "Sr 4d": 1, "the rest": 1}, "shares_within_0.3_eV_of_the_conduction_band_bottom_percent": {"Sr 4d": 15, "O 2p": 7, "B 2p": 4, "V 3d": 2, "the rest": 73}, "shares_of_the_highest_filled_state_percent": {"V 3d": 84, "O 2p": 14, "Sr 4d": 1}, "shares_of_the_lowest_empty_state_percent": {"Sr 4d": 11, "O 2p": 4, "B 2p": 3, "V 3d": 2, "the rest": 79}}, "structure": {"cell": {"a": 5.206, "c": 16.4}, "sites": [["Sr", "6c", 0, 0, 0.219], ["V", "3a", 0, 0, 0], ["B", "6c", 0, 0, 0.4166], ["O", "18h", 0.1528, 0.8472, 0.5825]], "relaxed_in": "r²SCAN+U (U = 1 eV on V)", "starting_structure": "a calculated one from the Alexandria database"}, "ground_state": {"method": "r²SCAN+U", "program": "our DFT code", "energy_above_hull_meV_per_atom": 12, "magnetic_order": "antiferromagnetic"}, "notes_on_the_results": {"notes": ["The rest of the states lies in shells that aren't named, such as most elements' outer s, or in no orbital, as between the atoms. At the conduction-band bottom it is so large that the named shells are a poor description. Most metals' empty p shells aren't projected on, so their neighbours' counts and shares take in part of that weight.", "The remaining notes are on the crystal's structure and ground state.", "The lowest calculated mixture of competing phases rests on the fitted energy of V, with which that metal's compounds are usually off by 0.1 eV for each of its atoms, and seldom by over 0.3. Alloys and other metal-rich compounds of V are left out in r²SCAN+U, and one of them might lower the mixture."]}, "run_times": {"this_property": ["Our DFT code, r²SCAN+U single point with density of states, 2 runs (22 atoms, 80 k-points, 693-point k-mesh for the density of states, spin-polarised): 44 to 45 s each on 16 vCPUs (AMD EPYC).", "Of these, the runs added for the analysis of the shells (methods run: r²SCAN+U) used 12 vCPU-minutes.", "Of these, the runs added for the analysis of the band edges (methods run: r²SCAN+U) used 12 vCPU-minutes.", "A calculation may also rest on runs that weren't added for it."]}}